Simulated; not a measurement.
{"formula": "Li3BaSr2BiSb2", "space_group": "Amm2", "property": "effective masses", "method": {"name": "r²SCAN+rVV10 without spin–orbit coupling or phonons, as the bare bands' conductivity masses, averaged over each edge's carriers at 300 K", "program": "The DFT code and BoltzTraP2 26.3.1", "known_error": "Without spin–orbit coupling, masses in compounds of Tl, Pb, Bi, Po or At can be far off, and in our tests on two lead chalcogenides were about four times the measured ones or more."}, "notes": ["A carrier's mass is the harmonic mean over directions.", "The distance to the next band is the least at one k-point, among the states within 0.1 eV of the edge.", "Spin–orbit coupling on its heavy atoms can change the masses markedly.", "The remaining notes are on the crystal's structure and ground state.", "Without spin–orbit coupling, the gap in r²SCAN+rVV10 of a compound of Pb, Bi or Po can be far wider than the real one, as it is in PbTe and Bi₂Te₃.", "With spin–orbit coupling a gap in r²SCAN+rVV10 is usually too narrow, so it needn't be nearer the real one than the gap without."], "structure": {"cell": {"a": 4.838, "b": 13.983, "c": 7.932}, "sites": [["Li", "2a", 0, 0, 0], ["Li", "4d", 0, 0.1228, 0.3518], ["Ba", "2b", 0.5, 0, 0.6662], ["Sr", "4e", 0.5, 0.2127, 0.0227], ["Bi", "2b", 0.5, 0, 0.2262], ["Sb", "4d", 0, 0.1726, 0.7359]], "relaxed_in": "r²SCAN+rVV10", "starting_structure": "a calculated one from the Open Quantum Materials Database"}, "values": {"electron_mass_mₑ": 0.36, "electron_masses_by_direction_mₑ": {"along a": 0.15, "along c": 0.98, "along b": 1.1}, "electron_density_of_states_mass_mₑ": 0.51, "effective_density_of_conduction_states_at_300_K_per_cm3": 9.1e+18, "conduction_bottom_at": "Γ", "distance_to_the_next_conduction_band_eV": 0.51, "hole_mass_mₑ": 0.37, "hole_masses_by_direction_mₑ": {"along a": 0.19, "along b": 0.66, "along c": 0.71}, "hole_density_of_states_mass_mₑ": 0.44, "effective_density_of_valence_states_at_300_K_per_cm3": 7.2e+18, "valence_top_at": "Γ", "distance_to_the_next_valence_band_eV": 0.0}, "ground_state": {"method": "r²SCAN+rVV10", "program": "dft", "energy_above_hull_meV_per_atom": 42, "magnetic_order": "none"}, "run_times": {"this_property": ["r²SCAN+rVV10 single point with band energies (9 atoms, 45 k-points, bands at 44 k-points): 17 s on 4 vCPUs (Intel Xeon).", "r²SCAN+rVV10 single point with band energies, 5 runs (9 atoms, 45 k-points): from 10 s (bands at 117 k-points) to 31 s (bands at 320 k-points) on 16 vCPUs (Intel Xeon), summing to 1.7 min.", "BoltzTraP2, band interpolation and Boltzmann transport (9 atoms, 4 bands, 548 irreducible k-points): 18 s on 4 vCPUs (AMD EPYC).", "Together these used 29 vCPU-minutes."]}}